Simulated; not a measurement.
{"formula": "Ba4SbP", "space_group": "P4/mmm", "property": "Bader charges", "method": {"name": "r²SCAN+rVV10, with Bader's analysis of the density", "program": "our DFT code", "known_error": "In our tests on over 100 crystals, our DFT code's and VASP's mean charges of an element differed by 0.01 e in the median, and by about 0.3 e at most, in perchlorates, where our DFT code's match a calculation with all the electrons."}, "notes": ["A Bader charge is not an oxidation state: in a salt it's usually smaller, and in an alloy it also counts how the atoms share the space.", "Our own script averages the atoms' charges, and gives any maximum of the density on a bond between two like atoms of a non-metal or metalloid to those atoms.", "Electrons between the atoms, as in an electride, count as an atom's unless the density has a maximum there.", "The values leave out spin–orbit coupling."], "structure": {"cell": {"a": 5.574, "c": 7.95}, "sites": [["Ba", "4i", 0, 0.5, 0.2715], ["Sb", "1a", 0, 0, 0], ["P", "1d", 0.5, 0.5, 0.5]], "relaxed_in": "r²SCAN+rVV10", "starting_structure": "a calculated one from the Alexandria database"}, "values": {"mean_charges_e": {"Ba": 1.1, "Sb": -2.21, "P": -2.08}, "mean_basin_volumes_Å3": {"Ba": 33.9, "Sb": 64.5, "P": 44.3}, "electrons_outside_the_atoms_per_formula_unit": 0.09}, "ground_state": {"method": "r²SCAN+rVV10", "program": "our DFT code", "energy_above_hull_meV_per_atom": 52, "magnetic_order": "none"}, "notes_on_the_results": {"notes": ["The density has maxima away from the nuclei, whose 0.09 electrons per formula unit belong to no atom."]}, "run_times": {"this_property": ["Our DFT code, r²SCAN+rVV10 single point with Bader charges (6 atoms, 392 k-points): 21 s on 4 vCPUs (AMD EPYC)."]}}